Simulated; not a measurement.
{"series": "Crystals in Pnma with 4 Zr and 4 X in the primitive cell: Hall coefficients", "what_changes": "the element X, and at times its site or the structure's type", "about": "These values are gathered from the members' own records, and the series may have further members that aren't given here. A pair of members is compared in the methods that have both. The methods disagree on it if two put it in opposite orders, each by more than any stated margin, and it's otherwise too close to tell if one is within that margin. Signs are counted likewise. A percentage is null where the mean size is within the margin. Agreement between methods doesn't show that they're right.", "quantities": [{"quantity": "the mean weak-field Hall coefficient at 295 K, for equal mean free paths, in 1e-10 m³/C", "methods_and_checks": ["Plane-wave PAW DFT, on perfect crystals at zero pressure, some of which may really be disordered, or stable only at another pressure or temperature. The main method is r²SCAN. Every method takes the main one's 0 K lattice. The transport is semiclassical, and the scattering isn't calculated: all states are assumed to have equal paths. The mean is a third of the Hall tensor's trace, and is negative for electrons. Our Hall coefficients missed their lab check, which was fixed beforehand for equal paths. In 15 nonmagnetic compounds at room temperature, two of them silicides and none an aluminide, the main method's differed from the measured ones by a median 59%, with one sign wrong, and 5 of 14 elements' signs were wrong too. For equal times the compounds' differed by 57%, with no sign wrong. With the phonons' own scattering they differed by 39%, with no sign wrong, in the 14 that gave a value. Most of the measurements are of films or were read off figures, and three doubtful ones were left out. Other studies of three of our worst misses, which we looked for only afterwards, differ from those used by up to tenfold and lie nearer to ours, so these figures may overstate our errors up to twofold."], "members": [{"member": "ZrSi (Pnma)", "note": "For a field along at least one axis, the Hall coefficient's sign depends on the scattering. In r²SCAN its bands' parts of the mean Hall coefficient for equal paths nearly cancel, so unequal scattering could change even its sign.", "r²SCAN": -9.03, "PBEsol": -8.82, "LAK": -9.48, "HSE06": -10.7, "r²SCAN with spin–orbit coupling": -9.59}, {"member": "ZrTe (Pnma)", "r²SCAN": -11.5, "PBEsol": -10.2, "LAK": -11.6, "HSE06": -13.1, "r²SCAN with spin–orbit coupling": -12.7}], "agreement": {"margin": 0.05, "all methods": {"on_each_member's_sign": {"agree": 2, "disagree": 0}, "on_each_pair's_order": {"agree": 1, "disagree": 0}}, "PBEsol against r²SCAN": {"on_each_member's_sign": {"agree": 2, "disagree": 0}, "on_each_pair's_order": {"agree": 1, "disagree": 0}, "mean_difference": 0.755, "mean_absolute_difference_as_percent_of_the_mean_size": 7.4, "mean_absolute_difference_in_changes_between_members_as_percent_of_their_mean_size": 44.1}, "LAK against r²SCAN": {"on_each_member's_sign": {"agree": 2, "disagree": 0}, "on_each_pair's_order": {"agree": 1, "disagree": 0}, "mean_difference": -0.275, "mean_absolute_difference_as_percent_of_the_mean_size": 2.7, "mean_absolute_difference_in_changes_between_members_as_percent_of_their_mean_size": 14.2}, "HSE06 against r²SCAN": {"on_each_member's_sign": {"agree": 2, "disagree": 0}, "on_each_pair's_order": {"agree": 1, "disagree": 0}, "mean_difference": -1.63, "mean_absolute_difference_as_percent_of_the_mean_size": 15.9, "mean_absolute_difference_in_changes_between_members_as_percent_of_their_mean_size": 2.8}, "r²SCAN with spin–orbit coupling against r²SCAN": {"on_each_member's_sign": {"agree": 2, "disagree": 0}, "on_each_pair's_order": {"agree": 1, "disagree": 0}, "mean_difference": -0.88, "mean_absolute_difference_as_percent_of_the_mean_size": 8.6, "mean_absolute_difference_in_changes_between_members_as_percent_of_their_mean_size": 25.9}}}, {"quantity": "the mean weak-field Hall coefficient at 295 K, for equal relaxation times, in 1e-10 m³/C", "methods_and_checks": ["Plane-wave PAW DFT, on perfect crystals at zero pressure, some of which may really be disordered, or stable only at another pressure or temperature. The main method is r²SCAN. Every method takes the main one's 0 K lattice. The transport is semiclassical, and the scattering isn't calculated: all states are assumed to have equal times. The mean is a third of the Hall tensor's trace, and is negative for electrons. Our Hall coefficients missed their lab check, which was fixed beforehand for equal paths. In 15 nonmagnetic compounds at room temperature, two of them silicides and none an aluminide, the main method's differed from the measured ones by a median 59%, with one sign wrong, and 5 of 14 elements' signs were wrong too. For equal times the compounds' differed by 57%, with no sign wrong. With the phonons' own scattering they differed by 39%, with no sign wrong, in the 14 that gave a value. Most of the measurements are of films or were read off figures, and three doubtful ones were left out. Other studies of three of our worst misses, which we looked for only afterwards, differ from those used by up to tenfold and lie nearer to ours, so these figures may overstate our errors up to twofold."], "members": [{"member": "ZrSi (Pnma)", "note": "For a field along at least one axis, the Hall coefficient's sign depends on the scattering. In r²SCAN its bands' parts of the mean Hall coefficient for equal paths nearly cancel, so unequal scattering could change even its sign.", "r²SCAN": -16.3, "PBEsol": -16.0, "LAK": -16.8, "HSE06": -18.2, "r²SCAN with spin–orbit coupling": -17.9}, {"member": "ZrTe (Pnma)", "r²SCAN": -4.66, "PBEsol": -7.09, "LAK": -3.53, "HSE06": -2.42, "r²SCAN with spin–orbit coupling": -6.3}], "agreement": {"margin": 0.05, "all methods": {"on_each_member's_sign": {"agree": 2, "disagree": 0}, "on_each_pair's_order": {"agree": 1, "disagree": 0}}, "PBEsol against r²SCAN": {"on_each_member's_sign": {"agree": 2, "disagree": 0}, "on_each_pair's_order": {"agree": 1, "disagree": 0}, "mean_difference": -1.06, "mean_absolute_difference_as_percent_of_the_mean_size": 13.0, "mean_absolute_difference_in_changes_between_members_as_percent_of_their_mean_size": 23.5}, "LAK against r²SCAN": {"on_each_member's_sign": {"agree": 2, "disagree": 0}, "on_each_pair's_order": {"agree": 1, "disagree": 0}, "mean_difference": 0.315, "mean_absolute_difference_as_percent_of_the_mean_size": 7.8, "mean_absolute_difference_in_changes_between_members_as_percent_of_their_mean_size": 14.0}, "HSE06 against r²SCAN": {"on_each_member's_sign": {"agree": 2, "disagree": 0}, "on_each_pair's_order": {"agree": 1, "disagree": 0}, "mean_difference": 0.17, "mean_absolute_difference_as_percent_of_the_mean_size": 19.8, "mean_absolute_difference_in_changes_between_members_as_percent_of_their_mean_size": 35.6}, "r²SCAN with spin–orbit coupling against r²SCAN": {"on_each_member's_sign": {"agree": 2, "disagree": 0}, "on_each_pair's_order": {"agree": 1, "disagree": 0}, "mean_difference": -1.62, "mean_absolute_difference_as_percent_of_the_mean_size": 15.5, "mean_absolute_difference_in_changes_between_members_as_percent_of_their_mean_size": 0.3}}}, {"quantity": "the transverse magnetoresistance at 295 K, in 10 T and for a path of 10 nm, in %", "methods_and_checks": ["Plane-wave PAW DFT, on perfect crystals at zero pressure, some of which may really be disordered, or stable only at another pressure or temperature. The main method is r²SCAN. Every method takes the main one's 0 K lattice. The transport is semiclassical, and the scattering isn't calculated: all states are assumed to have equal paths. It's a mean over three axes at right angles, and has no lab check."], "members": [{"member": "ZrSi (Pnma)", "r²SCAN": 4.1, "PBEsol": 3.8, "LAK": 4.2, "HSE06": 4.5, "r²SCAN with spin–orbit coupling": 4.1}, {"member": "ZrTe (Pnma)", "r²SCAN": 2.0, "PBEsol": 2.3, "LAK": 2.1, "HSE06": 2.1, "r²SCAN with spin–orbit coupling": 3.0}], "agreement": {"margin": 0.01, "all methods": {"on_each_member's_sign": {"agree": 2, "disagree": 0}, "on_each_pair's_order": {"agree": 1, "disagree": 0}}, "PBEsol against r²SCAN": {"on_each_member's_sign": {"agree": 2, "disagree": 0}, "on_each_pair's_order": {"agree": 1, "disagree": 0}, "mean_difference": 0.0, "mean_absolute_difference_as_percent_of_the_mean_size": 9.8, "mean_absolute_difference_in_changes_between_members_as_percent_of_their_mean_size": 28.6}, "LAK against r²SCAN": {"on_each_member's_sign": {"agree": 2, "disagree": 0}, "on_each_pair's_order": {"agree": 1, "disagree": 0}, "mean_difference": 0.1, "mean_absolute_difference_as_percent_of_the_mean_size": 3.3, "mean_absolute_difference_in_changes_between_members_as_percent_of_their_mean_size": 0.0}, "HSE06 against r²SCAN": {"on_each_member's_sign": {"agree": 2, "disagree": 0}, "on_each_pair's_order": {"agree": 1, "disagree": 0}, "mean_difference": 0.25, "mean_absolute_difference_as_percent_of_the_mean_size": 8.2, "mean_absolute_difference_in_changes_between_members_as_percent_of_their_mean_size": 14.3}, "r²SCAN with spin–orbit coupling against r²SCAN": {"on_each_member's_sign": {"agree": 2, "disagree": 0}, "on_each_pair's_order": {"agree": 1, "disagree": 0}, "mean_difference": 0.5, "mean_absolute_difference_as_percent_of_the_mean_size": 16.4, "mean_absolute_difference_in_changes_between_members_as_percent_of_their_mean_size": 47.6}}}]}